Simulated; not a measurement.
{"material": "amorphous Al₆₇Ge₁₅Ca₁₃B₅ oxide", "family": "silicate glasses and oxynitrides", "design": {"base": "Al", "second": "Ge", "second_percent": 15, "third": "B", "third_percent": 5, "fourth": "Ca", "fourth_percent": 13, "nitrogen": 0}, "nominal_atomic_percent": {"Al": 26.69, "B": 1.99, "Ca": 5.18, "Ge": 5.98, "O": 60.16}, "method": "The learned potential PET-MAD-S 1.6 cooled 6 melts of about 99 atoms (starting temperature 3300 to 3900 K) at 91 to 110 K/ps, with its pressure corrected to DFT's, to 45% of their starting temperature, and then to 300 K in a few ps. r²SCAN+rVV10 then relaxed each glass's atoms and volume at 0 K. Springs kept the hot anions from pairing. So fast a quench leaves more disorder than a real glass has, and the composition may really crystallise or unmix. VASP then calculated the cells in r²SCAN+rVV10 at one k-point, without spin. A cell counts as relaxed if no force is over 0.15 eV/Å. A learned potential proposes how the ions follow a strain or a field, and directions in which it slides are pinned. That can leave one cell's modulus a fifth too high. The moduli are Voigt's averages, an upper bound. Neighbours are counted within 1.32 times the cation's usual distance to its three nearest anions, and their means are over the cations. The mean bond length averages each kind of bond's median. The formation energy is from the elements' crystals and molecules, whose runs had their own cutoff and k-meshes, with no correction. The electrons' responses are plain r²SCAN's. The spectrum is of independent electrons on a finer mesh, with the empty bands raised by HSE06's shift. Tauc's line is fitted where α is 30,000 to 200,000 per cm, and no gap is given where it ends well below the cells' lowest transitions. The index is at 633 nm, from ε∞ in a finite field, with that spectrum's dispersion.", "check_against_measurements": {"summary": "Against measurements on dense films and bulk glasses of oxides and oxynitrides, this method's mean error, and its root-mean-square error in a change, were: density 1% low and 5% (45 cases); Young's modulus 18% low and 21% (29 cases); index 1% high and 3% (34 cases); dielectric constant κ 3% low and 37% (76 cases); Tauc gap 13% low and 23% (31 cases, and 1 with no value). Over amorphous materials of all sorts, they were 1% high and 2% for 50 bond lengths, and 1% high and 13% for 53 coordination numbers. No formation energy or thermal conductivity was compared.", "properties": {"density": {"bar": "met", "least_change_taken_as_resolved": "12%"}, "Young's modulus": {"bar": "missed, with an error in a change of 21% (23% among films), against a bar of 11% and 64% for predicting no change", "least_change_taken_as_resolved": "26%"}, "refractive index": {"bar": "missed, with an error in a change of 4.1% among films, against a bar of 3.5% and 19% for predicting no change", "least_change_taken_as_resolved": "7%"}, "dielectric constant κ": {"bar": "missed, with an error in a change of 37% (45% among films), against a bar of 15% and 90% for predicting no change", "least_change_taken_as_resolved": "45%"}, "Tauc gap": {"bar": "missed, with an error in a change of 23%, against a bar of 9% and 39% for predicting no change", "least_change_taken_as_resolved": "26%"}, "mean bond length": {"bar": "missed, with an error in a change of 2.7% among films, against a bar of 2% and 22% for predicting no change", "least_change_taken_as_resolved": "4%"}, "mean coordination number": {"bar": "missed, with an error in a change of 13% (15% among films), against a bar of 10% and 69% for predicting no change", "least_change_taken_as_resolved": "17%"}}}, "density_g_per_cm3": {"mean": 3.294, "standard_error": 0.021, "cells": 6}, "youngs_modulus_gpa": {"mean": 115.841, "standard_error": 3.298, "cells": 6}, "refractive_index": {"mean": 1.681, "standard_error": 0.004, "cells": 4}, "static_dielectric_constant": {"mean": 8.452, "standard_error": 0.104, "cells": 4}, "tauc_gap_ev": {"mean": 5.011, "standard_error": 0.038, "cells": 4}, "mean_coordination": {"mean": 4.61, "standard_error": 0.028, "cells": 6}, "mean_bond_length_angstrom": {"mean": 1.882, "standard_error": 0.004, "cells": 6}, "formation_energy_ev_per_atom": {"mean": -2.954, "standard_error": 0.006, "cells": 6}, "reuss_lower_bound_on_youngs_modulus_gpa": 109.611, "neighbours": {"Al": {"O": {"number": 4.399, "median_distance_angstrom": 1.788}}, "B": {"O": {"number": 3.167, "median_distance_angstrom": 1.395}}, "Ca": {"O": {"number": 6.433, "median_distance_angstrom": 2.404}}, "Ge": {"O": {"number": 4.5, "median_distance_angstrom": 1.781}}, "O": {"Al": {"number": 1.947, "median_distance_angstrom": 1.788}, "B": {"number": 0.106, "median_distance_angstrom": 1.395}, "Ca": {"number": 0.541, "median_distance_angstrom": 2.404}, "Ge": {"number": 0.454, "median_distance_angstrom": 1.781}}}, "spectrum": {"note": "Near and below the gap it includes the defect states that so fast a quench leaves.", "photon_energy_ev": [4.0, 4.5, 5.0, 5.5, 6.0, 6.5, 7.0, 7.5, 8.0], "epsilon_2": [0.0, 0.0, 0.006, 0.071, 0.155, 0.344, 0.518, 0.718, 0.917]}, "notes_on_the_results": {"remarks": ["HSE06's highest filled and lowest empty levels at Γ, which may be a defect's, lie 5.31, 4.70, 5.08, 4.85 eV apart in the cells. It puts the six levels on each side of the gap 1.27 eV further apart, on average, than r²SCAN does.", "Tauc's line is fitted to the cells' mean r²SCAN spectrum of independent electrons, raised by that much, where α is 30,000 to 200,000 cm⁻¹. α first reaches 10,000 cm⁻¹ at 5.50 eV and 100,000 cm⁻¹ at 7.05 eV.", "The cells' own indices are 1.689, 1.681, 1.669, 1.686, and those cells' mean density is 3.280 g/cm³."]}, "run_times": ["melt and quench on the learned potential PET-MAD-S 1.6 (with VASP's single points, to correct its pressure), 6 runs (98 to 103 atoms): 6,110 to 7,718 s each on 4 vCPUs (AMD EPYC).", "r²SCAN+rVV10 relaxation in VASP, 6 runs (98 to 103 atoms): 410 to 1,129 s each on 16 vCPUs (AMD EPYC, Intel Xeon).", "r²SCAN response to a field in VASP, 4 runs (98 to 103 atoms): 592 to 1,519 s each on 16 vCPUs (AMD EPYC, Intel Xeon).", "r²SCAN+rVV10 force constants in VASP, 4 runs (98 to 103 atoms): 772 to 1,295 s each on 16 vCPUs (AMD EPYC).", "r²SCAN+rVV10 elastic constants in VASP, 6 runs (98 to 103 atoms): 1,143 to 1,688 s each on 16 vCPUs (AMD EPYC, Intel Xeon).", "HSE06 levels in VASP, 4 runs (98 to 103 atoms): 134 to 196 s each on 16 vCPUs (AMD EPYC, Intel Xeon).", "r²SCAN optical spectrum in VASP, 4 runs (98 to 103 atoms): 510 to 779 s each on 16 vCPUs (AMD EPYC, Intel Xeon)."]}